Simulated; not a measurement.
{"formula": "HfZr2Fe3", "space_group": "P4/mmm", "property": "magnetocrystalline anisotropy and orbital moments", "method": {"name": "r²SCAN with spin–orbit coupling, in the projected form, by second variation, summed by tetrahedra", "program": "dft", "known_error": "On 20 ferromagnetic metals in our tests, given their measured structures and orders, it had the measured easy direction for 16 and the anisotropy constant within a factor of two for 10, but another order can reverse its sign. r²SCAN has no unique form for spins that can tilt. On 60 random magnets with small cells, in the DFT code but with smearing, older PAW data and coarser k-meshes, the spin–orbit part in its multicollinear form, which we trust less, differed from the projected form's by a median of 21%, and had the other sign for 6. In the projected form, second variation came within 10% of self-consistent runs for 56 of the 58 of those that had both."}, "notes": ["With so heavy an element, second variation can be a third off a self-consistent result.", "The anisotropy is for 0 K, and includes the dipolar energy. We haven't tested the orbital moments against measurements.", "The remaining notes are on the crystal's structure and ground state.", "r²SCAN puts the magnetic metals Cr, Fe and Co too low in energy beside many of their compounds, so one that has been made can seem unstable, most of all where that element is among its competing phases.", "r²SCAN can give a metal moments that are too large, or that the real one lacks, and can choose the wrong order."], "structure": {"cell": {"a": 3.182, "c": 9.413}, "sites": [["Hf", "1a", 0, 0, 0], ["Zr", "2g", 0, 0, 0.3321], ["Fe", "1d", 0.5, 0.5, 0.5], ["Fe", "2h", 0.5, 0.5, 0.1645]], "relaxed_in": "r²SCAN", "starting_structure": "a calculated one from the Alexandria database"}, "values": {"anisotropy_constant_MJ_per_m3": 1.65, "anisotropy_energy_meV_per_magnetic_atom": 0.33, "easy_axis": "c", "direction_is_clear_of_the_k_point_error": true, "orbital_moments_μB": {"spins along c": {"Zr": -0.004, "Fe1": 0.019, "Fe2": 0.02}, "spins along a": {"Zr": -0.002, "Fe1": 0.019, "Fe2": 0.018}}}, "ground_state": {"method": "r²SCAN", "program": "dft", "energy_above_hull_meV_per_atom": 118, "magnetic_order": "antiferromagnetic"}, "notes_on_the_results": {"notes": ["In the calculated order, spins are opposed in all of the Fe2–Fe2 pairs at 3.10 Å and in all of the Fe1–Fe2 pairs at 3.16 Å. An element's sites are numbered as they come in the structure. The real crystal's pattern can be another.", "Spin–orbit coupling is added to the collinear state by second variation. In r²SCAN the spin moments within atomic spheres are Fe1 ±1.41, Fe2 ±1.31 μB.", "The easy axis is c. Spins at right angles to it, along a, cost 0.327 meV per magnetic atom more, so K = 1.65 MJ/m³, to within about 0.06 from the k-points and how they are summed.", "In meV per magnetic atom, the energy along a less that along c is made of +0.319 from spin–orbit coupling in second variation with smearing, +0.020 from removing the smearing and −0.012 from the dipolar fields between the atoms (without a sample's shape). Half the change in each element's spin–orbit energy is Hf +0.275, Zr +0.018, Fe +0.012. That splits what two elements cause together equally between them, and would add up to the first part if second order were exact.", "Orbital moments are means over a site's atoms, projected on orthogonalised (Löwdin) atomic orbitals, in second variation, and positive where parallel to the atom's spin.", "The dipolar part is summed over the spin density of the run without spin–orbit coupling. It leaves out each atom's field on itself, taking an atom to be all the points that lie nearest to it. With touching spheres as the atoms, it would be −0.011 meV per magnetic atom, in place of −0.012.", "In its projected form, r²SCAN sees the spin density only along the direction that is being tested, so a tilt of the spins away from that direction has no exchange field.", "The finest k-mesh has 1,568 points. The directions' energies are summed on it by tetrahedra, which have no smearing but converge more slowly with the k-mesh. The density, the spin and orbital moments and the elements' shares have a Gaussian smearing of 0.1 eV. The PAW data and the cutoff, of 561 eV, are the defaults of the DFT code."]}, "run_times": {"this_property": ["r²SCAN single point (12 atoms, 196 k-points, spin-polarised): 26 s on 4 vCPUs (AMD EPYC).", "NumPy and SciPy, dipolar sum over the spin density: 5 s on 4 vCPUs (AMD EPYC).", "r²SCAN single point with force-theorem magnetic anisotropy, continued from the converged state, 2 runs (12 atoms, 196 k-points, spin-polarised): 73 s and 3.8 min (1,568-point k-mesh for the non-self-consistent bands) on 4 vCPUs (AMD EPYC).", "Together these used 22 vCPU-minutes."]}}